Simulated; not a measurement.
{"formula": "C6H6O4", "space_group": "P2_1/m", "property": "surface energy and band edges", "of": {"face": "(1 0 -2)", "termination": "half a plane of H, with H (out of CH) at 0.57 Å, C (out of C2O) at 0.88 Å, O (out of H2O) at 1.20 Å, O (out of C2H2O) at 1.36 Å, C2H2 (out of C2H2O) at 1.91 Å, 2 H (out of H2O) at 2.04 Å, CO (out of C2O) at 2.50 Å, C (out of CH) at 2.71 Å, CO at 3.06 Å, half a plane of H at 3.27 Å and CO at 3.51 Å beneath it as cut"}, "method": {"name": "r²SCAN+rVV10 on a slab, with HSE06 for the band edges that are marked so", "program": "dft", "known_error": "In our tests on ten faces, ionisation energies were on average 0.4 eV off in HSE06 and 0.8 in r²SCAN, and up to 1.1 and 1.7 too low (MgO), and seven faces' affinities 0.3 and 0.4 eV off on average, and up to 0.9 and 1.2; the surface energy is untested."}, "notes": ["Layers, chains or molecules can stay where the learned potential left them, with forces under the limit, so the outer atoms' moves are unsure.", "The cut isn't flat, but goes round some atoms.", "The cut breaks no bond between nearest neighbours.", "The slab is bare and stoichiometric. A learned potential (PET-OMat) chose its cut and starting positions, from which r²SCAN+rVV10 relaxed it, with its middle held. A reconstruction may have been missed.", "The remaining notes are on the crystal's structure and ground state.", "In a crystal of molecules, the gap in r²SCAN+rVV10 was typically 35 to 45% narrower than by G₀W₀ in our tests."], "caution": "Some of these results are doubtful; see the notes after them.", "values": {"surface_energy_J_per_m2": 0.16, "ionisation_energy_eV": 7.05, "electron_affinity_eV": 2.71, "ionisation_energy_hse06_eV": 7.88, "electron_affinity_hse06_eV": 2.13, "gap_at_face_eV": 4.33, "tensile_surface_stress_averaged_over_directions_N_per_m": 0.0, "outer_atoms_move_out_from_slab_middle_A": {"H": -0.87}}, "structure": {"cell": {"a": 6.326, "b": 5.975, "c": 7.511, "beta": 91.73}, "sites": [["C", "2e", 0.0693, 0.25, 0.1972], ["C", "2e", 0.6952, 0.25, 0.4648], ["C", "2e", 0.7681, 0.25, 0.009], ["C", "2e", 0.835, 0.25, 0.1996], ["C", "4f", 0.2646, 0.5696, 0.6762], ["H", "2e", 0.5394, 0.25, 0.5219], ["H", "2e", 0.815, 0.25, 0.5721], ["H", "4f", 0.1588, 0.0673, 0.6392], ["H", "4f", 0.4088, 0.5055, 0.7406], ["O", "2e", 0.1346, 0.25, 0.023], ["O", "2e", 0.2019, 0.25, 0.3143], ["O", "2e", 0.5982, 0.25, 0.9356], ["O", "2e", 0.9455, 0.25, 0.9046]], "relaxed_in": "r²SCAN+rVV10", "starting_structure": "a measured one from the Crystallography Open Database", "slab": {"atoms": 192, "thickness_A": 19.6, "surface_cell": {"a": 5.97, "b": 14.52, "gamma": 90.0}}}, "ground_state": {"method": "r²SCAN+rVV10", "program": "dft", "energy_above_hull_meV_per_atom": 415, "magnetic_order": "none"}, "notes_on_the_results": {"notes": ["Relaxing moves H atoms by up to 1.4 Å, so the values are of a face that has rearranged, and may no longer end as it was cut.", "The remaining notes are on the crystal's structure and ground state.", "Its volume ends 6% smaller than in the measured structure from which it began. The calculation leaves out thermal and zero-point expansion.", "Another structure of this formula, a measured one (COD 1515926) in space group P2_1, made of separate C₆H₆O₄ molecules whose atoms are bonded differently, lies 147 meV per atom below the crystal."]}, "run_times": {"this_property": ["The learned potential PET-OMat, first guess at the structure, which DFT may not use (32 atoms): 16 s on 4 vCPUs (AMD EPYC).", "The learned potential PET-OMat, screening and relaxations of candidate slabs, 4 runs (at most 128 atoms): from 6.5 min (1 face) to 26 min (13 faces) on 16 vCPUs, summing to 53 min.", "r²SCAN+rVV10 relaxation in a fixed cell, 6 runs (cell with vacuum): from 2.5 min (64 atoms, 9 k-points, 4 steps) to 18 min (160 atoms, 6 k-points, 12 steps) on 16 vCPUs (AMD EPYC), summing to 61 min.", "r²SCAN+rVV10 single point, 12 runs: from 10 s (32 atoms, 64 k-points) to 5.2 min (192 atoms, 8 k-points, cell with vacuum) on 16 vCPUs, summing to 13 min.", "r²SCAN+rVV10 single point with band energies, 4 runs: from 12 s (32 atoms, 36 k-points, bands at 1 k-point) to 10 min (192 atoms, 8 k-points, bands at 18 k-points, cell with vacuum) on 16 vCPUs, summing to 15 min.", "r²SCAN+rVV10 single point with band energies (32 atoms, 24 k-points, bands at 1 k-point): 25 s on 4 vCPUs (Intel Xeon).", "HSE06 single point with band energies (32 atoms, 24 k-points, bands at 2 k-points): 70 s on 16 vCPUs (Intel Xeon).", "HSE06 single point, 3 runs (cell with vacuum): from 4.0 min (64 atoms, 6 k-points) to 48 min (128 atoms, 3 k-points) on 16 vCPUs (AMD EPYC), summing to 76 min.", "Together these used 59 vCPU-hours.", "These runs were for 3 cuts of its faces together."]}}